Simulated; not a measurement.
{"formula": "V5WCr6", "space_group": "Cmmm", "property": "plasma frequency and Fermi velocity", "method": {"name": "r²SCAN", "program": "The DFT code and BoltzTraP2 26.3.1", "known_error": "In our tests on 28 metals, its plasma frequencies missed the measured ones by 13% in the median and were mostly too high, most of all in the magnets Fe and FeSn, at 1.7 and 2.6 times the measured."}, "notes": ["BoltzTraP2 interpolated the bands from 4232 irreducible k-points. The sums over the Fermi surface are at 300 K, without spin–orbit coupling. The plasma frequency is Drude's, unscreened. All electrons are taken to have one mean free path λ, which isn't calculated. Correlations that make electrons heavier are left out.", "These are the figures of the magnetic order that is given, and can change much with that order.", "The remaining notes are on the crystal's structure and ground state.", "r²SCAN puts the magnetic metals Cr, Fe and Co too low in energy beside many of their compounds, so one that has been made can seem unstable, most of all where that element is among its competing phases.", "r²SCAN can give a metal moments that are too large, or that the real one lacks, and can choose the wrong order."], "structure": {"cell": {"a": 4.179, "b": 12.538, "c": 5.909}, "sites": [["V", "2a", 0, 0, 0], ["V", "4i", 0, 0.333, 0], ["V", "4j", 0, 0.3314, 0.5], ["W", "2d", 0, 0, 0.5], ["Cr", "4l", 0, 0.5, 0.2479], ["Cr", "8n", 0, 0.1676, 0.2484]], "relaxed_in": "r²SCAN", "starting_structure": "a calculated one from the Alexandria database"}, "values": {"plasma_frequency_eV": 5.63, "rms_fermi_velocity_1e5_m_per_s": 4.35, "resistivity_times_mean_free_path_1e-16_ohm_m2": 7.48, "lowest_plasma_frequency_eV": 5.34, "highest_plasma_frequency_eV": 6.1, "resistivity_times_mean_free_path_along_best_axis_1e-16_ohm_m2": 6.34, "resistivity_times_mean_free_path_along_worst_axis_1e-16_ohm_m2": 8.24, "spin_polarisation_of_current_percent": -28}, "ground_state": {"method": "r²SCAN", "program": "dft", "energy_above_hull_meV_per_atom": 56, "magnetic_order": "ferrimagnetic"}, "notes_on_the_results": {"notes": ["The plasma frequency is 6.10 eV along c, 5.43 along b and 5.34 along a, with a root mean square of 5.63.", "The resistivity times λ is 6.34 × 10⁻¹⁶ Ω m² along c, 8.18 along b and 8.24 along a, with a harmonic mean of 7.48.", "The mean plasma frequency is 3.39 eV for the majority spin and 4.50 eV for the minority spin, which add in squares. In these sums the two spins have 0.16 and 0.67 states per eV and atom, with root-mean-square velocities of 6.00 and 3.86 × 10⁵ m/s. With one relaxation time, the current's spin polarisation is 28%, in favour of the minority spin."]}, "run_times": {"this_property": ["r²SCAN single point with band energies, 19 runs (12 atoms, 560 k-points, spin-polarised): from 26 s (bands at 99 k-points) to 74 s (bands at 302 k-points) on 16 vCPUs, summing to 14 min.", "BoltzTraP2, band interpolation and Boltzmann transport, 4 runs (12 atoms, 22 bands): from 10 s (605 irreducible k-points) to 33 s (1,576 irreducible k-points) on 4 vCPUs (AMD EPYC), summing to 68 s.", "BoltzTraP2, band interpolation and Boltzmann transport (12 atoms, 22 bands, 4,232 irreducible k-points): 73 s on 32 vCPUs (AMD EPYC).", "Together these used 4.4 vCPU-hours."]}}